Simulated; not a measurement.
{"formula": "Si", "space_group": "Ia-3", "property": "Seebeck coefficient against doping and temperature", "of": {"carriers": "holes"}, "method": {"name": "Boltzmann equation at a constant relaxation time, on r²SCAN's bands with spin–orbit coupling", "program": "The DFT code and BoltzTraP2 26.3.1", "known_error": "In our tests on six undoped semimetals at 300 K, it had the wrong sign in four, and missed the measured coefficients by 9 to 177 μV/K. In later tests with the DFT code on ScAs and WSi₂, whose bands overlap by over 1 eV, it had the right signs, and missed their small coefficients by up to 7 μV/K. In our tests on 18 doped crystals with gaps under 1 eV in r²SCAN, it missed 76 measured coefficients by 24 μV/K in the median, and nine in ten by under 100."}, "notes": ["BoltzTraP2 interpolated the bands from 324 k-points that symmetry leaves distinct, and misses further points near the edges by about 1 meV.", "Each mass is that of one parabolic band with as many holes and the same conductivity or Seebeck coefficient. Those are of the holes alone, and count the undoped crystal's own among them.", "While one sign of carrier conducts, the coefficient depends on how the relaxation time changes with energy, and not on its length. The second set of values has scattering in proportion to the density of states, which in doped crystals missed measurements by more, nearly always falling short, and sometimes had the wrong sign. Among undoped semimetals it had the measured sign in CoSi, NbP, NbAs, TaAs and ScAs, but on r²SCAN's bands not in Fe₂VAl.", "Doping only moves the Fermi level in the static crystal's bands, which is crude at 10²¹ per cm³. Phonon drag and polarons are left out, and whether the crystal can be so doped or so heated isn't calculated."], "caution": "Some of these results are doubtful; see the notes after them.", "structure": {"cell": {"a": 6.647}, "sites": [["Si", "16c", 0.1007, 0.1007, 0.1007]], "relaxed_in": "r²SCAN", "starting_structure": "a calculated one from the Materials Project"}, "values": {"net_doping_per_cm3": [1e+18, 1e+19, 1e+20, 1e+21], "seebeck_coefficient_microvolt_per_K": {"300 K": [-20, -16, 50, 29], "600 K": [-4, 2, 53, 57], "900 K": [-17, -13, 33, 82]}, "seebeck_coefficient_with_scattering_by_density_of_states_microvolt_per_K": {"300 K": [-52, -46, 38, 5], "600 K": [-20, -17, 20, 24], "900 K": [8, 10, 27, 39]}, "conductivity_over_relaxation_time_1e18_per_ohm_m_s": {"300 K": [7.0, 6.9, 7.3, 54], "600 K": [10, 10, 11, 54], "900 K": [15, 15, 16, 55]}, "undoped_seebeck_coefficient_microvolt_per_K": {"300 K": -21, "600 K": -4, "900 K": -18}, "undoped_seebeck_coefficient_with_scattering_by_density_of_states_microvolt_per_K": {"300 K": -52, "600 K": -21, "900 K": 8}, "undoped_conductivity_over_relaxation_time_1e18_per_ohm_m_s": {"300 K": 7.0, "600 K": 10, "900 K": 15}, "undoped_carriers_of_each_sign_per_cm3": {"300 K": 4.9e+19, "600 K": 8.2e+19, "900 K": 1.3e+20}, "fermi_level_below_the_valence_band_top_eV": {"300 K": [0.08, 0.09, 0.13, 0.45], "600 K": [0.08, 0.08, 0.12, 0.44], "900 K": [0.09, 0.09, 0.12, 0.43]}, "conductivity_mass_in_electron_masses": {"300 K": [0.52, 0.53, 0.54, 0.52], "600 K": [0.51, 0.51, 0.51, 0.52], "900 K": [0.51, 0.51, 0.51, 0.52]}, "seebeck_mass_in_electron_masses": {"300 K": [0.82, 0.84, 1.0, 0.97], "600 K": [0.89, 0.9, 0.91, 0.97], "900 K": [0.89, 0.89, 0.9, 0.97]}, "highest_power_factor_over_relaxation_time_1e10_W_per_m_K2_s": {"300 K": 5.6, "600 K": 18, "900 K": 36}, "doping_at_that_power_factor_per_cm3": {"300 K": 2e+20, "600 K": 1e+21, "900 K": 1e+21}, "seebeck_coefficient_at_that_power_factor_microvolt_per_K": {"300 K": 65, "600 K": 57, "900 K": 82}, "overlap_of_these_bands_eV": 0.1}, "ground_state": {"method": "r²SCAN", "program": "dft", "energy_above_hull_meV_per_atom": 186, "magnetic_order": "none"}, "notes_on_the_results": {"notes": ["The undoped crystal's own electrons and holes change the coefficient by 10 μV/K or more up to 10²⁰ per cm³ at 300 K, up to 10²⁰ at 600 K and up to 10²⁰ at 900 K, and the second set's often at heavier doping and lower temperature too. Those values, of which some even have their sign reversed, hang on the overlap, and on giving electrons and holes the same relaxation time. r²SCAN can close a real gap. HSE06 gives these bands no gap.", "The bands have an overlap of 0.10 eV, against an overlap of 0.09 eV without spin–orbit coupling. A narrow gap or an overlap can change much with the method, and these results with it.", "Within 0.3 eV of their top, the valence bands have maxima at H (one valley) and at H (one valley, 0.04 eV lower). Valleys with a barrier of under 15 meV between them count as one.", "If the real crystal has a gap, even HSE06 may leave it too narrow or closed, since the structure was relaxed without one, which can move the bonds that set it.", "The undoped values hang on the overlap, and the coefficient above all on the assumption that electrons and holes have the same relaxation time. At 900 K the two sets disagree even in its sign, so the bands alone don't settle it.", "The highest power factor is sought among the dopings of 10¹⁷ to 10²¹ per cm³ that give the coefficient the carriers' own sign, and leave the Fermi level within 0.5 eV of the overlap. At 600 and 900 K it is still rising at one of those limits. At 300, 600 and 900 K its coefficient is under 100 μV/K in size, so the carriers' own conduction of heat would leave a poor thermoelectric.", "The remaining notes are on the crystal's structure and ground state.", "Another structure of this formula, a measured one (COD 4104917) in space group Fd-3m, lies 186 meV per atom below the crystal.", "The ground state's bands, in r²SCAN, touch or overlap only slightly, and that functional can close a real gap."]}, "run_times": {"this_property": ["r²SCAN+SOC single point with band energies, 4 runs (8 atoms, 7×7×7 k-mesh): from 6 s (bands at 23 k-points) to 11 s (bands at 178 k-points) on 16 vCPUs (AMD EPYC), summing to 33 s.", "BoltzTraP2, band interpolation and Boltzmann transport (8 atoms, 5 bands, 324 irreducible k-points): 12 s on 4 vCPUs (AMD EPYC).", "BoltzTraP2, band interpolation and search for valleys (8 atoms, 5 bands, 324 irreducible k-points): 11 s on 4 vCPUs (AMD EPYC).", "Together these used 10 vCPU-minutes."]}}